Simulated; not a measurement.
{"material": "amorphous Nb₀.₆Ba₀.₄O₁.₃₈N₀.₃₅ on InGaSb₂", "family": "amorphous insulators on silicon, germanium and other cubic channels", "design": {"channel": "InGaSb2", "host": "Nb", "guest": "Ba", "share": 0.4, "nitrogen": 0.2}, "what": "one cell of amorphous Nb₀.₆Ba₀.₄O₁.₃₈N₀.₃₅", "formula": "Ba14Nb21N11O50", "method": "Quenched from the melt with the learned potential PET-MAD, which also gave the vibrations, and relaxed with its cell in r²SCAN (our DFT code). The gap with vibrations is from one snapshot, so its difference from the gap at rest is noisy. A gap is at Γ. It passes over one filled level for every 20 anions, and up to as many empty ones that are spread over fewer than ten atoms. The optical permittivity is from r²SCAN in VASP.", "check_against_measurements": {"summary": "This method failed its check, against internal photoemission from one group on 12 channels and photoemission from seven groups on silicon. Between channels, a change in the insulator's conduction edge over the channel's valence edge was 0.68 eV off (root mean square), where 0.5 was allowed and predicting no change gives 0.70. A change of insulator was 0.69 eV off for electrons, against 0.64, and 0.87 for holes, against 0.92. Without silica, both were about twice as far off as predicting no change. Against internal photoemission, the conduction edges of insulators other than silica lay 0.5 eV too low on silicon, on average, and 0.5 eV too high on germanium. Barriers for holes were 0.7 eV too high on average, and Al₂O₃'s and HfO₂'s on silicon 0.9 to 2.3 eV too high. Nine of the alloy channels weren't compared, SiGe among them. The channel's gap, which the barrier for electrons subtracts, is unchecked, as are the density, the permittivity and the bonds.", "properties": {}}, "caveats": ["By our own rule, a cell is partly crystallised if its cations' strongest Bragg peak is over half a perfect crystal's. Glassy ones have 0.15 to 0.4 of it, and some lie between.", "The hybrid's gaps of these glasses can miss those of real films by about 2 eV either way. Silica's is 9.9 eV against a measured 8.9 (Afanas'ev and Stesmans, 2000)."], "quench_ps": 13.8, "partly_crystallised": false, "gap_ev": {"r2scan": 3.24, "hse06": 4.187, "dielectric_dependent_pbe0": 5.07, "dielectric_dependent_pbe0_with_vibrations": 4.749}, "cations": {"Ba": {"anions_around": 6.571, "median_bond_angstrom": 2.769}, "Nb": {"anions_around": 5.048, "median_bond_angstrom": 1.939}}, "largest_force_left_ev_angstrom": 0.027, "structure_from_learned_potential": {"lattice_angstrom": [[12.281, 0.0, 0.0], [0.0, 12.281, 0.0], [0.0, 0.0, 12.281]], "sites_fractional": [["O", 0.2223, 0.9249, 0.1929], ["Nb", 0.4348, 0.849, 0.3443], ["O", 0.0052, 0.5116, 0.4964], ["O", 0.6686, 0.7441, 0.8453], ["Nb", 0.3407, 0.1915, 0.5333], ["Nb", 0.2702, 0.4991, 0.7501], ["N", 0.7502, 0.5506, 0.0733], ["N", 0.9867, 0.4416, 0.1624], ["O", 0.4605, 0.9741, 0.263], ["O", 0.5898, 0.3162, 0.4032], ["Ba", 0.1776, 0.5465, 0.0434], ["O", 0.4707, 0.285, 0.1661], ["Nb", 0.7488, 0.2046, 0.1384], ["O", 0.4724, 0.9866, 0.5534], ["Nb", 0.9704, 0.795, 0.031], ["Ba", 0.1384, 0.3999, 0.3901], ["Ba", 0.4311, 0.7199, 0.8142], ["N", 0.9632, 0.8544, 0.8872], ["Nb", 0.4532, 0.683, 0.0982], ["N", 0.5755, 0.8317, 0.4107], ["Nb", 0.5783, 0.8085, 0.5667], ["Ba", 0.6885, 0.6698, 0.2936], ["O", 0.7084, 0.3281, 0.2177], ["O", 0.8184, 0.2282, 0.3913], ["O", 0.8058, 0.7719, 0.9983], ["O", 0.3597, 0.0097, 0.0331], ["N", 0.3518, 0.4195, 0.3319], ["N", 0.1121, 0.3203, 0.9968], ["Nb", 0.9003, 0.5622, 0.1063], ["O", 0.6464, 0.2947, 0.7605], ["Ba", 0.5364, 0.3553, 0.9303], ["N", 0.6323, 0.661, 0.6038], ["N", 0.6055, 0.747, 0.0983], ["O", 0.3904, 0.1763, 0.391], ["O", 0.9036, 0.2017, 0.0975], ["O", 0.432, 0.7862, 0.6174], ["O", 0.8191, 0.4856, 0.3429], ["O", 0.0032, 0.2386, 0.7998], ["Nb", 0.2446, 0.8767, 0.0532], ["Nb", 0.3262, 0.0646, 0.8866], ["Ba", 0.8329, 0.3662, 0.7474], ["Ba", 0.0413, 0.6782, 0.727], ["O", 0.6961, 0.0824, 0.2049], ["O", 0.9233, 0.6942, 0.1802], ["O", 0.6975, 0.5333, 0.8112], ["Nb", 0.8651, 0.5473, 0.4913], ["O", 0.2617, 0.0628, 0.5813], ["Nb", 0.4903, 0.3717, 0.2855], ["Nb", 0.0276, 0.2999, 0.1247], ["O", 0.541, 0.5119, 0.2658], ["O", 0.1201, 0.2501, 0.2307], ["O", 0.9719, 0.918, 0.1086], ["O", 0.4644, 0.2196, 0.6107], ["O", 0.2508, 0.3076, 0.5423], ["O", 0.3138, 0.8518, 0.444], ["Nb", 0.3447, 0.5736, 0.2973], ["Ba", 0.5536, 0.4125, 0.6147], ["O", 0.1984, 0.5927, 0.277], ["N", 0.4249, 0.7235, 0.2525], ["O", 0.1244, 0.7233, 0.4812], ["Ba", 0.5718, 0.9758, 0.0669], ["O", 0.3564, 0.6303, 0.4455], ["O", 0.2064, 0.1562, 0.853], ["O", 0.1279, 0.7625, 0.0606], ["O", 0.3663, 0.5549, 0.1322], ["O", 0.7569, 0.9855, 0.8702], ["Ba", 0.5896, 0.0963, 0.7425], ["Nb", 0.7318, 0.6464, 0.7177], ["O", 0.6758, 0.2038, 0.0126], ["O", 0.7601, 0.4129, 0.5279], ["O", 0.5268, 0.5936, 0.9743], ["O", 0.102, 0.448, 0.7816], ["O", 0.8402, 0.7684, 0.7246], ["Nb", 0.6704, 0.6574, 0.9928], ["N", 0.3815, 0.9694, 0.7744], ["Nb", 0.2578, 0.7154, 0.5362], ["O", 0.6593, 0.9028, 0.6443], ["Nb", 0.3464, 0.9396, 0.6268], ["O", 0.972, 0.6115, 0.9819], ["O", 0.8475, 0.684, 0.4427], ["O", 0.2344, 0.8212, 0.6521], ["O", 0.222, 0.5873, 0.6256], ["Nb", 0.8074, 0.8474, 0.8559], ["Ba", 0.0813, 0.7901, 0.2939], ["Nb", 0.7452, 0.3508, 0.3811], ["Ba", 0.0012, 0.064, 0.9291], ["O", 0.1864, 0.9556, 0.9379], ["Ba", 0.3064, 0.1343, 0.2064], ["O", 0.4177, 0.5195, 0.7325], ["O", 0.4434, 0.1569, 0.8947], ["O", 0.2496, 0.6045, 0.8539], ["O", 0.8559, 0.5671, 0.6552], ["Ba", 0.5923, 0.0835, 0.4006], ["O", 0.2862, 0.3558, 0.8096], ["Nb", 0.1309, 0.3063, 0.8431], ["N", 0.3673, 0.78, 0.0196]]}, "structure_after_r2scan": {"lattice_angstrom": [[12.425, 0.425, -0.035], [0.425, 11.67, 0.16], [-0.035, 0.16, 12.674]], "sites_fractional": [["O", 0.2415, 0.9252, 0.1871], ["Nb", 0.4291, 0.8367, 0.3242], ["O", 0.9906, 0.518, 0.5152], ["O", 0.6741, 0.7793, 0.8511], ["Nb", 0.3446, 0.1875, 0.5208], ["Nb", 0.2735, 0.5137, 0.7791], ["N", 0.7679, 0.5598, 0.0853], ["N", 0.0056, 0.4517, 0.1812], ["O", 0.4662, 0.9689, 0.2527], ["O", 0.5916, 0.2859, 0.4317], ["Ba", 0.1982, 0.5459, 0.0454], ["O", 0.5025, 0.2336, 0.1852], ["Nb", 0.7445, 0.2096, 0.1474], ["O", 0.4461, 0.975, 0.5557], ["Nb", 0.9796, 0.8057, 0.0293], ["Ba", 0.1291, 0.4362, 0.3785], ["Ba", 0.4473, 0.7246, 0.8092], ["N", 0.9703, 0.868, 0.8887], ["Nb", 0.4669, 0.6829, 0.0848], ["N", 0.5575, 0.8085, 0.4099], ["Nb", 0.5527, 0.8263, 0.5574], ["Ba", 0.6728, 0.6351, 0.2843], ["O", 0.7019, 0.3137, 0.2533], ["O", 0.8066, 0.1795, 0.4264], ["O", 0.8166, 0.7827, 0.9959], ["O", 0.3562, 0.0205, 0.0258], ["N", 0.3435, 0.3848, 0.2919], ["N", 0.1057, 0.3041, 0.0101], ["Nb", 0.9178, 0.5755, 0.1145], ["O", 0.6232, 0.3078, 0.756], ["Ba", 0.5116, 0.3617, 0.9215], ["N", 0.608, 0.6862, 0.6438], ["N", 0.6079, 0.7559, 0.0883], ["O", 0.4193, 0.179, 0.3884], ["O", 0.8969, 0.2177, 0.1156], ["O", 0.401, 0.776, 0.6051], ["O", 0.8267, 0.4468, 0.3678], ["O", 0.9998, 0.266, 0.8173], ["Nb", 0.2485, 0.8878, 0.0469], ["Nb", 0.3217, 0.0674, 0.8775], ["Ba", 0.807, 0.3659, 0.7637], ["Ba", 0.0372, 0.6677, 0.6643], ["O", 0.7134, 0.0682, 0.1954], ["O", 0.9383, 0.7113, 0.1829], ["O", 0.7211, 0.562, 0.8435], ["Nb", 0.8448, 0.5283, 0.5014], ["O", 0.2482, 0.0712, 0.5653], ["Nb", 0.4882, 0.3197, 0.3035], ["Nb", 0.0288, 0.2982, 0.1402], ["O", 0.5301, 0.476, 0.304], ["O", 0.1166, 0.2361, 0.2445], ["O", 0.9744, 0.9363, 0.1013], ["O", 0.4398, 0.2282, 0.6195], ["O", 0.2546, 0.3115, 0.5041], ["O", 0.3026, 0.8316, 0.4089], ["Nb", 0.3662, 0.5472, 0.2773], ["Ba", 0.5306, 0.4279, 0.6036], ["O", 0.2221, 0.5992, 0.2535], ["N", 0.4453, 0.7047, 0.2406], ["O", 0.1393, 0.6857, 0.4628], ["Ba", 0.5662, 0.0029, 0.0612], ["O", 0.3605, 0.595, 0.4321], ["O", 0.2221, 0.1864, 0.821], ["O", 0.1372, 0.7743, 0.0587], ["O", 0.3962, 0.5397, 0.1193], ["O", 0.7715, 0.0147, 0.8548], ["Ba", 0.586, 0.1017, 0.7263], ["Nb", 0.7302, 0.6688, 0.7295], ["O", 0.675, 0.2262, 0.0228], ["O", 0.7468, 0.3981, 0.5454], ["O", 0.5462, 0.5945, 0.9713], ["O", 0.1199, 0.4559, 0.7691], ["O", 0.8395, 0.7848, 0.7237], ["Nb", 0.6875, 0.6644, 0.9907], ["N", 0.3502, 0.9554, 0.7717], ["Nb", 0.2729, 0.6949, 0.5186], ["O", 0.6515, 0.9305, 0.5828], ["Nb", 0.3127, 0.9318, 0.6268], ["O", 0.99, 0.6165, 0.9936], ["O", 0.7948, 0.6659, 0.4496], ["O", 0.2021, 0.8298, 0.613], ["O", 0.2504, 0.5863, 0.6327], ["Nb", 0.8194, 0.864, 0.8555], ["Ba", 0.1061, 0.8019, 0.2862], ["Nb", 0.7404, 0.317, 0.4096], ["Ba", 0.9773, 0.0869, 0.9403], ["O", 0.1817, 0.989, 0.9426], ["Ba", 0.3077, 0.1387, 0.2058], ["O", 0.4232, 0.5043, 0.7643], ["O", 0.4513, 0.138, 0.8823], ["O", 0.249, 0.6416, 0.852], ["O", 0.8323, 0.5635, 0.6585], ["Ba", 0.6222, 0.0444, 0.3895], ["O", 0.2789, 0.3987, 0.8923], ["Nb", 0.1299, 0.3171, 0.8584], ["N", 0.3692, 0.7826, 0.0099]]}, "run_times": ["r²SCAN and HSE06 on the channel's crystal in our DFT code (8 atoms): 296 s on 16 vCPUs (Intel Xeon).", "melt, quench and vibrations of the glass with PET-MAD, 6 runs (96 atoms): 869 to 2,609 s each on 4 vCPUs (AMD EPYC, Intel Xeon).", "r²SCAN relaxation of the glass in our DFT code, 6 runs (96 atoms): 337 to 825 s each on 16 vCPUs (AMD EPYC, Intel Xeon).", "levels of the glass in our DFT code, once with HSE06 and twice with dielectric-dependent PBE0, 6 runs (96 atoms): 291 to 549 s each on 16 vCPUs (AMD EPYC).", "melt and quench of the insulator on the channel with PET-MAD, 10 runs (257 atoms): 1,080 to 1,314 s each on 16 vCPUs (AMD EPYC).", "r²SCAN relaxation of the stack in our DFT code, 10 runs (257 atoms): 516 to 877 s each on 16 vCPUs (AMD EPYC, Intel Xeon)."]}